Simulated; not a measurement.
{"formula": "Bi4TeS5", "space_group": "C2/m", "property": "electronic permittivity and Born charges", "method": {"name": "HSE06 perturbation theory, with the ions held, on the structure from r²SCAN+rVV10", "program": "dft", "known_error": "In our tests of HSE06 on 19 crystals without moments, the electronic permittivity was typically 2% from the measured one, and at worst 35% too low."}, "notes": ["The indices and the reflectance, at normal incidence, hold well below the gap and above the vibrations, and the polarisability is by Clausius and Mossotti's relation. A single permittivity is a mean over directions, and the single index and the reflectance follow from the mean electronic permittivity. The principal indices are listed lowest first, and the birefringence is their spread.", "Tensors have x along a and y in the plane of a and b, and a Born tensor is that of the atom at its site's listed position, with a row for each direction of the field. An element's sites are numbered in the structure's order.", "The structure's stability wasn't tested in HSE06.", "The remaining notes are on the crystal's structure and ground state.", "The ground state's two gaps alone don't show whether spin–orbit coupling has inverted the bands.", "Without spin–orbit coupling, the gap in r²SCAN+rVV10 of a compound of Pb, Bi or Po can be far wider than the real one, as it is in PbTe and Bi₂Te₃.", "With spin–orbit coupling a gap in r²SCAN+rVV10 is usually too narrow, unless the bands are inverted, so it needn't be nearer the real one than the gap without."], "caution": "Some of these results are doubtful; see the notes after them.", "structure": {"cell": {"a": 17.809, "b": 4.118, "c": 8.388, "beta": 105.87}, "sites": [["Bi", "4i", 0.186, 0, 0.1182], ["Bi", "4i", 0.4797, 0, 0.7108], ["Te", "2a", 0, 0, 0], ["S", "2c", 0, 0, 0.5], ["S", "4i", 0.338, 0, 0.1209], ["S", "4i", 0.3309, 0, 0.6523]], "relaxed_in": "r²SCAN+rVV10", "starting_structure": "a calculated one from the Alexandria database"}, "values": {"electronic_permittivity": 16.1, "refractive_index": 4.02, "principal_refractive_indices": [3.347, 4.281, 4.345], "birefringence": 0.998, "reflectance_below_the_gap": 0.362, "electronic_polarisability_Å3_per_formula_unit": 59.0, "electronic_permittivity_tensor": [[14.4, 0, -3.5], [0, 18.9, 0], [-3.5, 0, 15.1]], "born_charges_e": [{"site": "Bi1", "mean": 5.05, "tensor": [[7.12, 0, -2.24], [0, 6.01, 0], [-0.73, 0, 2.03]]}, {"site": "Bi2", "mean": 7.16, "tensor": [[5.73, 0, -0.99], [0, 8.15, 0], [-2.47, 0, 7.59]]}, {"site": "Te", "mean": -5.51, "tensor": [[-4.14, 0, 0.47], [0, -5.55, 0], [0.15, 0, -6.83]]}, {"site": "S1", "mean": -6.49, "tensor": [[-2.08, 0, 2.54], [0, -10.13, 0], [4.14, 0, -7.27]]}, {"site": "S2", "mean": -3.61, "tensor": [[-5.88, 0, 0.96], [0, -3.52, 0], [0.37, 0, -1.43]]}, {"site": "S3", "mean": -2.6, "tensor": [[-3.86, 0, 0.77], [0, -2.82, 0], [0.68, 0, -1.12]]}]}, "ground_state": {"method": "r²SCAN+rVV10", "program": "dft", "energy_above_hull_meV_per_atom": 134, "magnetic_order": "none"}, "notes_on_the_results": {"notes": ["Where the gap without exact exchange is narrow or closed, as it is here, HSE06's electronic permittivity can be far off. In our test on PbS, as HSE06 relaxed it, it was 24% too low.", "Spin–orbit coupling more than halves the gap in r²SCAN+rVV10, so these values, which leave it out, may be far off."]}, "run_times": {"this_property": ["HSE06 single point (10 atoms, 36 k-points): 19 s on 16 vCPUs (AMD EPYC).", "HSE06 DFPT permittivity and Born charges with their ground state (10 atoms, 36 k-points, 1,152-point non-uniform k-mesh for the field's response in a reduced basis, 12-point k-mesh for the exact exchange in that response): 75 min on 32 vCPUs (Intel Xeon).", "Together these used 40 vCPU-hours."]}}